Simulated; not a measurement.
{"material": "BaTiO₃/K₀.₅Ag₀.₅NbO₃ on BaTiO₃(001)", "family": "junctions of perovskite oxides", "design": {"substrate": "BaTiO3", "face": "001", "first": "BaTiO3", "second": "K0.5Ag0.5NbO3"}, "junction": "BaTiO₃/K₀.₅Ag₀.₅NbO₃ on BaTiO₃(001)", "structure": "perovskite", "substrate": "BaTiO₃", "face": "(001)", "method": {"program": "dft", "version": "0.2.0 for most permittivities and relaxations of superlattices", "settings": "PAW at 520 eV. Each layer is relaxed in r²SCAN as a strained bulk crystal. Its band edges are those of a dielectric-dependent hybrid, which is PBE0 with its share of exact exchange set once to the inverse of the layer's electronic permittivity in r²SCAN. r²SCAN adds the shifts from a finer k-mesh and from spin–orbit coupling. The potentials at the atoms of an r²SCAN superlattice line up the two layers, whose middles are held while the interfaces relax, and the barriers are the mean of its two interfaces'."}, "check_against_measurements": {"summary": "The barrier for holes was compared with five measured junctions (Schafranek et al., 2011; Treske et al., 2015; Baniecki et al., 2017; Kim et al., 2019; Hoffmann et al., 2026), which are too few for a verdict. Two of the five are photoemission values that their authors think 0.3 and 0.4 eV too small, and two more junctions were left out since laboratories disagree. Its mean error was 0.58 eV in a value, more than the measured values' mean size of 0.34 eV, and 0.43 eV in a change between two junctions, which beats predicting no change (0.73 eV) only through one of the five. Two barriers calculated as 1.1 eV were measured as 0.16 and 0.30 eV, and one calculated as −0.54 eV as 0.15 eV. HSE06, which hadn't been chosen beforehand, did better on the same five, with 0.37 eV in a value and 0.16 eV in a change. The barrier for electrons did worse than predicting no change, with a mean error of 1.2 eV on six junctions, whose values were derived from valence offsets and gaps, or from tunnelling fits that their authors call underestimates (Kim et al., 2017 and 2019; Cho et al., 2021). Alloys and the gaps are unchecked.", "properties": {"barrier for holes": {"bar": "missed, with too few cases, an error in a change of 0.43 eV, against a bar of 0.35 and 0.73 for predicting no change, and an error in a value of 0.58 eV, against a bar of 0.17", "least_change_taken_as_resolved": "0.75 eV"}}, "failed": {"barrier for electrons": "an error in a change of 0.83 eV, against a bar of 0.13 and 0.27 for predicting no change"}}, "warnings": "An alloy is one small ordered cell, the interfaces are undoped, and the atoms don't vibrate. Whether a layer could be grown, or would relax its strain, separate or take another structure, is untested. Each bulk layer keeps a centre of inversion, so a ferroelectric is calculated unpolarised. The superlattice's free planes can polarise. In five junctions with a titanate, barring their moves in the plane changed the r²SCAN line-up by up to 0.05 eV. Relaxed in the DFT code's r²SCAN, eleven alloys' lattice constants lay from 0.1% below to 0.8% above the interpolated ones, so an alloy's strains can be out by that much. Two B cations in equal amounts are in rock-salt order, whose gap may be far from a random alloy's. The layers share an AO plane at one interface and a BO₂ plane at the other, and the barriers are the mean of the two. Those planes leave no charge even where the cations' valences differ, so any electron gas is left out.", "definitions": "The barrier for electrons is the second layer's conduction edge less the first's, and that for holes is the first's valence edge less the second's. Of the four methods, the last is the result, and the only one that the check against measurements speaks of. The substrate only sets the lattice in the plane. Strain is positive under tension, against a lattice that in an alloy is interpolated linearly between calculated ones.", "barriers_from_the_first_layer_into_the_second_eV": {"r²SCAN": {"electrons": -0.249, "holes": -0.071}, "HSE06": {"electrons": -0.401, "holes": -0.084}, "dielectric-dependent hybrid": {"electrons": -0.354, "holes": -0.109}, "that hybrid with spin–orbit coupling": {"electrons": -0.36, "holes": -0.116}}, "calculated_alignment": "straddling (type I)", "layers": [{"material": "BaTiO₃", "is_an_ordered_model_of_an_alloy": false, "strains_along_the_cell_vectors_in_the_plane_percent": [0.0, 0.0], "principal_strains_in_the_plane_percent": [0.0, 0.0], "strain_along_the_growth_percent": -0.01, "mean_bonds_A": {"Ti–O": 1.997}, "mean_B_O_B_angles_degrees": {"in the plane": 180.0, "across the plane": 180.0}, "electronic_permittivity_r2scan": 6.04, "share_of_exact_exchange": 0.165, "orbitals_of_the_edges_r2scan": {"valence": {"O 2p": 1.0}, "conduction": {"Ti 3d": 1.0}}, "gap_eV": {"r²SCAN": 2.173, "HSE06": 3.222, "dielectric-dependent hybrid": 3.203, "that hybrid with spin–orbit coupling": 3.187}, "structure_before_relaxing_A": {"symbols": ["O", "O", "O", "O", "O", "O", "O", "O", "O", "O", "O", "O", "Ti", "Ti", "Ti", "Ti", "Ba", "Ba", "Ba", "Ba"], "cell": [[5.649, 0.0, 0.0], [0.0, 5.649, 0.0], [0.0, 0.0, 7.988]], "positions": [[1.271025, 1.553475, -0.199722], [4.095525, 1.271025, 0.199722], [1.553475, 4.377975, -0.199722], [4.377975, 4.095525, 0.199722], [0.282418, 0.0, 1.997], [2.542082, 2.8245, 1.997], [1.271025, 1.553475, 4.193722], [4.095525, 1.271025, 3.794278], [1.553475, 4.377975, 4.193722], [4.377975, 4.095525, 3.794278], [-0.282418, 0.0, 5.991], [3.106918, 2.8245, 5.991], [0.0, 0.0, 0.0], [2.8245, 2.8245, 0.0], [0.0, 0.0, 3.994], [2.8245, 2.8245, 3.994], [2.8245, 0.0, 1.997], [0.0, 2.8245, 1.997], [2.8245, 0.0, 5.991], [0.0, 2.8245, 5.991]]}, "structure_after_relaxing_A": {"symbols": ["O", "O", "O", "O", "O", "O", "O", "O", "O", "O", "O", "O", "Ti", "Ti", "Ti", "Ti", "Ba", "Ba", "Ba", "Ba"], "cell": [[5.649, 0.0, 0.0], [0.0, 5.649, 0.0], [0.0, 0.0, 7.987592]], "positions": [[1.412402, 1.412211, 7.987475], [4.236902, 1.412289, 0.000116], [1.412098, 4.236711, 7.987475], [4.236598, 4.236789, 0.000116], [0.000198, -4.3e-05, 1.996898], [2.824302, 2.824457, 1.996898], [1.412402, 1.412211, 3.993912], [4.236902, 1.412289, 3.99368], [1.412098, 4.236711, 3.993912], [4.236598, 4.236789, 3.99368], [5.648802, 4.3e-05, 5.990694], [2.824698, 2.824543, 5.990694], [0.0, 0.0, -0.0], [2.8245, 2.8245, -0.0], [-0.0, 0.0, 3.993796], [2.8245, 2.8245, 3.993796], [2.824537, -9e-06, 1.996898], [-3.7e-05, 2.824491, 1.996898], [2.824463, 9e-06, 5.990694], [3.7e-05, 2.824509, 5.990694]]}}, {"material": "K₀.₅Ag₀.₅NbO₃", "is_an_ordered_model_of_an_alloy": true, "strains_along_the_cell_vectors_in_the_plane_percent": [0.82, 0.82], "principal_strains_in_the_plane_percent": [0.82, 0.82], "strain_along_the_growth_percent": 0.23, "mean_bonds_A": {"Nb–O": 1.993}, "mean_B_O_B_angles_degrees": {"in the plane": 179.9, "across the plane": 179.9}, "electronic_permittivity_r2scan": 6.22, "share_of_exact_exchange": 0.161, "orbitals_of_the_edges_r2scan": {"valence": {"O 2p": 0.841, "Ag 4d": 0.157}, "conduction": {"Nb 4d": 1.0}}, "gap_eV": {"r²SCAN": 1.852, "HSE06": 2.738, "dielectric-dependent hybrid": 2.741, "that hybrid with spin–orbit coupling": 2.712}, "structure_before_relaxing_A": {"symbols": ["O", "O", "O", "O", "O", "O", "O", "O", "O", "O", "O", "O", "Nb", "Nb", "Nb", "Nb", "K", "Ag", "K", "Ag"], "cell": [[5.649, 0.0, 0.0], [0.0, 5.649, 0.0], [0.0, 0.0, 7.885221]], "positions": [[1.271025, 1.553475, -0.197127], [4.095525, 1.271025, 0.197127], [1.553475, 4.377975, -0.197127], [4.377975, 4.095525, 0.197127], [0.282456, 0.0, 1.971305], [2.542044, 2.8245, 1.971305], [1.271025, 1.553475, 4.139737], [4.095525, 1.271025, 3.745484], [1.553475, 4.377975, 4.139737], [4.377975, 4.095525, 3.745484], [-0.282456, 0.0, 5.913916], [3.106956, 2.8245, 5.913916], [0.0, 0.0, 0.0], [2.8245, 2.8245, 0.0], [0.0, 0.0, 3.942611], [2.8245, 2.8245, 3.942611], [2.8245, 0.0, 1.971305], [0.0, 2.8245, 1.971305], [2.8245, 0.0, 5.913916], [0.0, 2.8245, 5.913916]]}, "structure_after_relaxing_A": {"symbols": ["O", "O", "O", "O", "O", "O", "O", "O", "O", "O", "O", "O", "Nb", "Nb", "Nb", "Nb", "K", "Ag", "K", "Ag"], "cell": [[5.649, 0.0, 0.0], [0.0, 5.649, 0.0], [0.0, 0.0, 7.942532]], "positions": [[1.412938, 1.411551, 7.940592], [4.238437, 1.41392, -0.000117], [1.410563, 4.23508, 7.942649], [4.236062, 4.237449, 0.00194], [0.000672, 0.001407, 1.985633], [2.822964, 2.823346, 1.985633], [1.412938, 1.411551, 3.973206], [4.238437, 1.41392, 3.971383], [1.410563, 4.23508, 3.971149], [4.236062, 4.237449, 3.969326], [5.648328, -0.001407, 5.956899], [2.826036, 2.825654, 5.956899], [0.0, 0.0, -0.0], [2.8245, 2.8245, -0.0], [0.0, 0.0, 3.971266], [2.8245, 2.8245, 3.971266], [2.82414, 0.000125, 1.985633], [-0.000184, 2.824301, 1.985633], [2.82486, -0.000125, 5.956899], [0.000184, 2.824699, 5.956899]]}}], "superlattice": {"thicknesses_A": {"BaTiO₃": 22.0, "K₀.₅Ag₀.₅NbO₃": 25.8}, "atoms_held": [1, 3, 6, 8, 11, 14, 17, 20, 23, 26, 29, 31, 34, 36, 39, 42, 45, 48, 51, 53, 56, 59, 63, 66, 70, 73, 76, 79, 82, 85, 89, 92, 95, 98, 102, 105, 108, 111, 115, 118], "structure_before_relaxing_A": {"symbols": ["O", "O", "O", "O", "O", "O", "O", "O", "O", "O", "O", "O", "O", "O", "O", "O", "O", "O", "O", "O", "O", "O", "O", "O", "O", "O", "O", "O", "O", "O", "O", "O", "O", "Ti", "Ti", "Ti", "Ti", "Ti", "Ti", "Ti", "Ti", "Ti", "Ti", "Ti", "Ba", "Ba", "Ba", "Ba", "Ba", "Ba", "Ba", "Ba", "Ba", "Ba", "Ba", "O", "O", "O", "O", "O", "O", "O", "O", "O", "O", "O", "O", "O", "O", "O", "O", "O", "O", "O", "O", "O", "O", "O", "O", "O", "O", "O", "O", "O", "O", "O", "O", "O", "O", "O", "O", "O", "O", "O", "Nb", "Nb", "Nb", "Nb", "Nb", "Nb", "Nb", "Nb", "Nb", "Nb", "Nb", "Nb", "Nb", "K", "K", "K", "Ag", "Ag", "Ag", "K", "K", "K", "K", "Ag", "Ag", "Ag"], "cell": [[5.649, 0.0, 0.0], [0.0, 5.649, 0.0], [0.0, 0.0, 47.779107]], "positions": [[1.412402, 1.412211, 47.77899], [1.412402, 1.412211, 7.987475], [1.412402, 1.412211, 15.975067], [4.236902, 1.412289, 7.987708], [4.236902, 1.412289, 15.9753], [1.412098, 4.236711, 47.77899], [1.412098, 4.236711, 7.987475], [1.412098, 4.236711, 15.975067], [4.236598, 4.236789, 7.987708], [4.236598, 4.236789, 15.9753], [0.000198, 5.648957, 1.996898], [0.000198, 5.648957, 9.98449], [0.000198, 5.648957, 17.972082], [2.824302, 2.824457, 1.996898], [2.824302, 2.824457, 9.98449], [2.824302, 2.824457, 17.972082], [1.412402, 1.412211, 3.993912], [1.412402, 1.412211, 11.981504], [1.412402, 1.412211, 19.969096], [4.236902, 1.412289, 3.99368], [4.236902, 1.412289, 11.981272], [4.236902, 1.412289, 19.968864], [1.412098, 4.236711, 3.993912], [1.412098, 4.236711, 11.981504], [1.412098, 4.236711, 19.969096], [4.236598, 4.236789, 3.99368], [4.236598, 4.236789, 11.981272], [4.236598, 4.236789, 19.968864], [5.648802, 4.3e-05, 5.990694], [5.648802, 4.3e-05, 13.978286], [2.824698, 2.824543, 5.990694], [2.824698, 2.824543, 13.978286], [2.824698, 2.824543, 21.965878], [-0.0, -0.0, 0.0], [-0.0, -0.0, 7.987592], [-0.0, -0.0, 15.975184], [2.8245, 2.8245, 7.987592], [2.8245, 2.8245, 15.975184], [-0.0, -0.0, 3.993796], [-0.0, -0.0, 11.981388], [-0.0, -0.0, 19.96898], [2.8245, 2.8245, 3.993796], [2.8245, 2.8245, 11.981388], [2.8245, 2.8245, 19.96898], [2.824537, 5.648991, 1.996898], [2.824537, 5.648991, 9.98449], [2.824537, 5.648991, 17.972082], [5.648963, 2.824491, 1.996898], [5.648963, 2.824491, 9.98449], [5.648963, 2.824491, 17.972082], [2.824463, 9e-06, 5.990694], [2.824463, 9e-06, 13.978286], [3.7e-05, 2.824509, 5.990694], [3.7e-05, 2.824509, 13.978286], [3.7e-05, 2.824509, 21.965878], [1.412938, 1.411551, 23.949571], [1.412938, 1.411551, 31.892103], [1.412938, 1.411551, 39.834635], [4.238437, 1.41392, 23.951394], [4.238437, 1.41392, 31.893926], [4.238437, 1.41392, 39.836458], [4.238437, 1.41392, 47.77899], [1.410563, 4.23508, 23.951628], [1.410563, 4.23508, 31.89416], [1.410563, 4.23508, 39.836692], [4.236062, 4.237449, 23.953451], [4.236062, 4.237449, 31.895983], [4.236062, 4.237449, 39.838515], [4.236062, 4.237449, 0.00194], [0.000672, 0.001407, 25.937144], [0.000672, 0.001407, 33.879676], [0.000672, 0.001407, 41.822208], [2.822964, 2.823346, 25.937144], [2.822964, 2.823346, 33.879676], [2.822964, 2.823346, 41.822208], [1.412938, 1.411551, 27.924717], [1.412938, 1.411551, 35.867249], [1.412938, 1.411551, 43.809781], [4.238437, 1.41392, 27.922894], [4.238437, 1.41392, 35.865426], [4.238437, 1.41392, 43.807958], [1.410563, 4.23508, 27.92266], [1.410563, 4.23508, 35.865192], [1.410563, 4.23508, 43.807724], [4.236062, 4.237449, 27.920837], [4.236062, 4.237449, 35.863369], [4.236062, 4.237449, 43.805901], [5.648328, 5.647593, 21.965878], [5.648328, 5.647593, 29.90841], [5.648328, 5.647593, 37.850942], [5.648328, 5.647593, 45.793474], [2.826036, 2.825654, 29.90841], [2.826036, 2.825654, 37.850942], [2.826036, 2.825654, 45.793474], [-0.0, -0.0, 23.951511], [-0.0, -0.0, 31.894043], [-0.0, -0.0, 39.836575], [2.8245, 2.8245, 23.951511], [2.8245, 2.8245, 31.894043], [2.8245, 2.8245, 39.836575], [2.8245, 2.8245, 0.0], [-0.0, -0.0, 27.922777], [-0.0, -0.0, 35.865309], [-0.0, -0.0, 43.807841], [2.8245, 2.8245, 27.922777], [2.8245, 2.8245, 35.865309], [2.8245, 2.8245, 43.807841], [2.82414, 0.000125, 25.937144], [2.82414, 0.000125, 33.879676], [2.82414, 0.000125, 41.822208], [5.648816, 2.824301, 25.937144], [5.648816, 2.824301, 33.879676], [5.648816, 2.824301, 41.822208], [2.82486, 5.648875, 21.965878], [2.82486, 5.648875, 29.90841], [2.82486, 5.648875, 37.850942], [2.82486, 5.648875, 45.793474], [0.000184, 2.824699, 29.90841], [0.000184, 2.824699, 37.850942], [0.000184, 2.824699, 45.793474]]}, "structure_after_relaxing_A": {"symbols": ["O", "O", "O", "O", "O", "O", "O", "O", "O", "O", "O", "O", "O", "O", "O", "O", "O", "O", "O", "O", "O", "O", "O", "O", "O", "O", "O", "O", "O", "O", "O", "O", "O", "Ti", "Ti", "Ti", "Ti", "Ti", "Ti", "Ti", "Ti", "Ti", "Ti", "Ti", "Ba", "Ba", "Ba", "Ba", "Ba", "Ba", "Ba", "Ba", "Ba", "Ba", "Ba", "O", "O", "O", "O", "O", "O", "O", "O", "O", "O", "O", "O", "O", "O", "O", "O", "O", "O", "O", "O", "O", "O", "O", "O", "O", "O", "O", "O", "O", "O", "O", "O", "O", "O", "O", "O", "O", "O", "O", "Nb", "Nb", "Nb", "Nb", "Nb", "Nb", "Nb", "Nb", "Nb", "Nb", "Nb", "Nb", "Nb", "K", "K", "K", "Ag", "Ag", "Ag", "K", "K", "K", "K", "Ag", "Ag", "Ag"], "cell": [[5.649, 0.0, 0.0], [0.0, 5.649, 0.0], [0.0, 0.0, 47.779107]], "positions": [[1.396617, 1.371683, 47.80048], [1.412402, 1.412211, 7.987475], [1.431504, 1.46724, 15.975446], [4.236902, 1.412289, 7.987708], [4.217792, 1.467047, 15.975618], [1.41525, 4.202606, 47.786948], [1.412098, 4.236711, 7.987475], [1.393791, 4.293244, 15.97553], [4.236598, 4.236789, 7.987708], [4.255503, 4.293343, 15.975626], [0.014959, 5.643255, 2.01334], [0.000198, 5.648957, 9.98449], [6.4e-05, 5.643802, 17.975088], [2.838954, 2.811955, 1.989444], [2.824302, 2.824457, 9.98449], [2.824493, 2.82228, 17.97304], [1.468057, 1.43731, 3.998581], [1.412402, 1.412211, 11.981504], [1.376779, 1.356921, 19.96304], [4.288491, 1.396551, 3.996685], [4.236902, 1.412289, 11.981272], [4.272064, 1.357209, 19.96269], [1.470626, 4.213981, 3.996037], [1.412098, 4.236711, 11.981504], [1.42593, 4.161228, 19.961286], [4.285819, 4.256974, 3.996291], [4.236598, 4.236789, 11.981272], [4.222963, 4.161272, 19.961102], [5.66333, 0.000562, 6.00716], [5.648802, 4.3e-05, 13.978286], [2.838663, 2.825288, 5.993605], [2.824698, 2.824543, 13.978286], [2.824882, 2.80923, 21.999141], [-0.006394, 0.123139, -0.071383], [0.0, 0.0, 7.987592], [-0.000207, -0.100376, 15.970147], [2.8245, 2.8245, 7.987592], [2.824357, 2.724384, 15.974287], [-0.105654, 0.007133, 3.968119], [0.0, 0.0, 11.981388], [3e-06, 0.112765, 19.942975], [2.722342, 2.829667, 4.018401], [2.8245, 2.8245, 11.981388], [2.824682, 2.941936, 19.951278], [2.803332, 5.668634, 2.006367], [2.824537, 5.648991, 9.98449], [2.824441, 5.655438, 17.996854], [5.631213, 2.847635, 2.001087], [5.648963, 2.824491, 9.98449], [5.649042, 2.826097, 17.965933], [2.808287, 0.00129, 6.004072], [2.824463, 9e-06, 13.978286], [-0.017674, 2.826346, 6.003655], [3.7e-05, 2.824509, 13.978286], [0.000188, 2.815144, 21.896336], [1.392697, 1.452732, 23.975343], [1.412938, 1.411551, 31.892103], [1.430988, 1.371531, 39.839369], [4.255981, 1.452446, 23.976543], [4.238437, 1.41392, 31.893926], [4.23331, 1.388438, 39.841344], [4.249611, 1.36349, 47.8028], [1.411653, 4.256166, 23.960871], [1.410563, 4.23508, 31.89416], [1.39501, 4.188904, 39.831349], [4.238009, 4.255537, 23.96195], [4.236062, 4.237449, 31.895983], [4.231353, 4.209201, 39.831974], [4.236253, 4.201354, 0.007349], [0.000783, -0.013252, 25.961281], [0.000672, 0.001407, 33.879676], [0.001386, -0.021287, 41.819596], [2.822895, 2.828566, 25.955172], [2.822964, 2.823346, 33.879676], [2.822896, 2.821939, 41.815669], [1.42318, 1.392425, 27.939565], [1.412938, 1.411551, 35.867249], [1.412397, 1.423599, 43.793486], [4.233266, 1.400608, 27.938122], [4.238437, 1.41392, 35.865426], [4.247154, 1.431156, 43.789923], [1.403514, 4.213942, 27.938454], [1.410563, 4.23508, 35.865192], [1.419246, 4.244909, 43.813948], [4.235762, 4.222571, 27.936426], [4.236062, 4.237449, 35.863369], [4.225145, 4.251752, 43.812817], [5.648527, 5.641341, 22.004172], [5.647804, 5.620417, 29.914852], [5.648328, 5.647593, 37.850942], [5.649052, 5.66137, 45.794003], [2.825918, 2.820995, 29.919692], [2.826036, 2.825654, 37.850942], [2.82833, 2.802191, 45.77671], [0.000402, -0.088619, 23.959811], [0.0, 0.0, 31.894043], [0.003501, 0.134727, 39.854226], [2.824719, 2.73636, 23.963373], [2.8245, 2.8245, 31.894043], [2.826146, 2.946223, 39.813888], [2.819134, 2.911508, -0.077116], [0.000716, 0.157392, 27.931297], [0.0, 0.0, 35.865309], [0.001362, -0.156533, 43.839634], [2.82417, 2.966706, 27.932804], [2.8245, 2.8245, 35.865309], [2.827064, 2.680225, 43.758322], [2.824741, 0.015944, 25.950684], [2.82414, 0.000125, 33.879676], [2.826694, -0.017158, 41.817935], [5.648413, 2.875836, 26.012678], [5.648816, 2.824301, 33.879676], [5.65329, 2.81935, 41.820752], [2.824737, 5.642885, 21.899215], [2.824838, 5.684599, 29.924321], [2.82486, 5.648875, 37.850942], [2.824621, 5.637344, 45.793432], [-0.00069, 2.905854, 29.9497], [0.000184, 2.824699, 37.850942], [-0.000854, 2.780604, 45.824262]]}}, "run_times": ["r²SCAN relaxation of a strained layer in the DFT code, 4 runs (20 atoms): 22 to 96 s each on 16 vCPUs (AMD EPYC, Intel Xeon).", "r²SCAN bands and permittivity of a strained layer in the DFT code, 2 runs (20 atoms): 106 to 169 s each on 16 vCPUs (Intel Xeon).", "r²SCAN, HSE06, dielectric-dependent hybrid and spin–orbit levels of a strained layer in the DFT code, 2 runs (20 atoms): 122 to 226 s each on 16 vCPUs (AMD EPYC, Intel Xeon).", "r²SCAN relaxation of the superlattice (120 atoms): 406 s on 16 vCPUs (Intel Xeon)."]}